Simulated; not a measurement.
{"formula": "Ti4VO8", "space_group": "P1", "property": "magnetic ordering temperature, exchange couplings and magnons", "method": {"name": "r²SCAN+U (U = 1.4 eV on Ti and 1 eV on V) fit to collinear orders' energies, with a classical Monte Carlo", "program": "The DFT code and UppASD 6.0.2", "known_error": "On oxides and fluorides with a U it was mostly too low, and came within a quarter of the measured ordering temperature for 7 of 9 in our first test but only 1 of 11 in a second, where it gave 0.1 to 2 times the measured one, and it was far too high for a ferromagnetic iodide."}, "notes": ["These values belong to the calculated collinear order, which may well not be the real one, and another order would have others.", "The couplings are from the energies of collinear orders, with the relaxed crystal held. 90 runs were made, in cells of up to 52 atoms. The k-meshes have 32 to 64 points.", "The Curie–Weiss temperature is much rougher than an ordering temperature, and can have the wrong sign where couplings compete.", "A coupling's neighbours are the number of such pairs that an atom of its first site has, on average.", "With a U the couplings and magnons may still be too strong. Classical spins order too low, which can hide that in the temperature.", "An element's sites are numbered as they come in the structure.", "The remaining notes are on the crystal's structure and ground state.", "In our tests on oxides, the gap in r²SCAN with a U missed measured ones by 0.5 eV on average, and was about as often too wide as too narrow.", "r²SCAN+U can choose the wrong magnetic order, or give one to a crystal that really has none.", "With a U, an order of the d orbitals can distort a crystal far more than it really does."], "caution": "Some of these results are doubtful; see the notes after them.", "structure": {"cell": {"a": 5.871, "b": 5.909, "c": 5.96, "alpha": 119.55, "beta": 118.81, "gamma": 90.3}, "sites": [["Ti", "1a", 0, 0, 0], ["Ti", "1a", 0.0239, 0.5285, 0.4903], ["Ti", "1a", 0.0529, 0.4919, 0.9843], ["Ti", "1a", 0.527, 0.0202, 0.4913], ["V", "1a", 0.5267, 0.508, 0.4905], ["O", "1a", 0.2498, 0.7675, 0.9913], ["O", "1a", 0.2534, 0.265, 0.0119], ["O", "1a", 0.2572, 0.7302, 0.4489], ["O", "1a", 0.2639, 0.2435, 0.4523], ["O", "1a", 0.7811, 0.7896, 0.5353], ["O", "1a", 0.798, 0.7412, 0.9685], ["O", "1a", 0.801, 0.2665, 0.9911], ["O", "1a", 0.8027, 0.296, 0.5287]], "relaxed_in": "r²SCAN+U (U = 1.4 eV on Ti and 1 eV on V)", "starting_structure": "a calculated one from the Alexandria database"}, "values": {"neel_temperature_K": null, "mean_field_temperature_K": null, "curie_weiss_temperature_K": -63, "model_keeps_the_order": null, "magnon_bandwidth_meV": null, "mean_spins_with_what_they_induce_μB": {"Ti2": 1.0, "Ti4": 1.0, "V": 3.0}, "chief_couplings": [{"pair": "Ti4–V", "distance_Å": 2.88, "neighbours": 1, "spins": "parallel", "J_meV": 16.3}, {"pair": "Ti4–V", "distance_Å": 3.02, "neighbours": 1, "spins": "opposed", "J_meV": 4.6}, {"pair": "Ti4–V", "distance_Å": 5.18, "neighbours": 1, "spins": "opposed", "J_meV": -0.33}, {"pair": "Ti4–V", "distance_Å": 5.24, "neighbours": 1, "spins": "opposed", "J_meV": -0.33}, {"pair": "Ti2–V", "distance_Å": 2.92, "neighbours": 1, "spins": "parallel", "J_meV": 5.5}, {"pair": "Ti2–V", "distance_Å": 2.95, "neighbours": 1, "spins": "opposed", "J_meV": -1.0}, {"pair": "Ti2–V", "distance_Å": 5.15, "neighbours": 1, "spins": "opposed", "J_meV": -1.5}, {"pair": "Ti2–V", "distance_Å": 5.15, "neighbours": 1, "spins": "opposed", "J_meV": -0.3}, {"pair": "Ti2–V", "distance_Å": 5.29, "neighbours": 2, "spins": "parallel", "J_meV": -0.8}, {"pair": "Ti2–Ti4", "distance_Å": 4.13, "neighbours": 1, "spins": "parallel", "J_meV": 2.1}, {"pair": "Ti2–Ti4", "distance_Å": 4.13, "neighbours": 1, "spins": "opposed", "J_meV": -0.7}, {"pair": "Ti2–Ti4", "distance_Å": 4.18, "neighbours": 1, "spins": "parallel", "J_meV": 1.6}, {"pair": "Ti2–Ti4", "distance_Å": 4.22, "neighbours": 1, "spins": "opposed", "J_meV": -1.2}, {"pair": "Ti2–Ti4", "distance_Å": 4.31, "neighbours": 1, "spins": "opposed", "J_meV": -0.43}, {"pair": "Ti2–Ti2", "distance_Å": 5.87, "neighbours": 2, "spins": "opposed", "J_meV": -0.45}, {"pair": "Ti2–Ti2", "distance_Å": 5.97, "neighbours": 2, "spins": "parallel", "J_meV": -3.2}, {"pair": "V–V", "distance_Å": 5.87, "neighbours": 2, "spins": "opposed", "J_meV": -6.2}, {"pair": "V–V", "distance_Å": 5.91, "neighbours": 2, "spins": "opposed", "J_meV": -7.1}, {"pair": "V–V", "distance_Å": 5.96, "neighbours": 2, "spins": "opposed", "J_meV": -0.49}, {"pair": "V–V", "distance_Å": 6.01, "neighbours": 2, "spins": "opposed", "J_meV": -1.2}, {"pair": "V–V", "distance_Å": 6.02, "neighbours": 2, "spins": "parallel", "J_meV": -1.3}, {"pair": "Ti4–Ti4", "distance_Å": 5.96, "neighbours": 2, "spins": "opposed", "J_meV": -0.6}, {"pair": "Ti4–Ti4", "distance_Å": 6.01, "neighbours": 2, "spins": "opposed", "J_meV": -3.4}]}, "ground_state": {"method": "r²SCAN+U", "program": "dft", "energy_above_hull_meV_per_atom": 152, "magnetic_order": "antiferromagnetic"}, "notes_on_the_results": {"notes": ["They are fitted to E = −Σ J e·e over pairs of unit vectors, so a positive J favours parallel spins. There are 48 couplings, out to 7.3 Å, which take in those of longer bonds. Of the couplings, 24 are too small to tell from none, and taken as none. The fit misses the energies by 0.30 meV per spin, where those energies span 29 meV per spin. So large a misfit could hide weak couplings that matter, so the results are rough.", "All of one atom's couplings add up to: Ti2 +7.29, Ti4 +26.3, V +46.7 meV. In such a sum each counts as positive where it favours this order. In the model, parallel spins lie 14 meV per spin above this order, with the structure held.", "Cooled in UppASD, the model ends in a spiral or canted state, 0.22 meV per spin below this order. That gain is 1.6% of the cooled state's energy. In that state the Ti2–V pairs at 5.15 Å that are opposed in this order have a mean cosine of −0.38, and the Ti2–Ti2 pairs at 5.97 Å that are parallel in this order have a mean cosine of −0.05. The gain is under twice what the fit misses its own energies by, so it doesn't show which state is really lower.", "In a classical Monte Carlo (UppASD) the cooled state orders at 69 K, against 137 K in mean field. Since that state isn't the collinear order that was calculated, neither of its temperatures is given as a value.", "With the same couplings, quantum spins that all had one S would have mean-field and Curie–Weiss temperatures (S + 1)/S times as large as these classical ones. But the model's moments differ in size, and if the real spins do too, no such factor holds.", "The remaining notes are on the crystal's structure and ground state.", "The crystal's relaxation began in space group C2/m with 13 atoms in the primitive cell, and didn't keep that symmetry."]}, "run_times": {"this_property": ["r²SCAN+U single point, 90 runs (spin-polarised): from 34 s (26 atoms, 64 k-points) to 2.5 min (52 atoms, 32 k-points) on 16 vCPUs (AMD EPYC), summing to 2.4 h.", "UppASD, classical Heisenberg Monte Carlo temperature scan with the model's ground state (6 spins and 48 couplings per cell, supercells of some thousands of spins): 22 s on 16 vCPUs (Intel Xeon).", "Together these used 38 vCPU-hours."]}}